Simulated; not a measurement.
{"formula": "SrCo2C2", "space_group": "I4/mmm", "property": "band gap", "method": {"name": "HSE06, without phonons or spin–orbit coupling", "program": "dft", "known_error": "In our tests HSE06 closed several narrow gaps, of up to 0.3 eV, and an optical one of 0.75 eV. A zero can also be false where the real crystal has a lower symmetry."}, "notes": ["The remaining notes are on the crystal's structure and ground state.", "r²SCAN puts the magnetic metals Cr, Fe and Co too low in energy beside many of their compounds, so one that has been made can seem unstable, most of all where that element is among its competing phases."], "structure": {"cell": {"a": 3.359, "c": 10.856}, "sites": [["Sr", "2a", 0, 0, 0], ["Co", "4d", 0, 0.5, 0.25], ["C", "4e", 0, 0, 0.3365]], "relaxed_in": "r²SCAN", "starting_structure": "a calculated one, made by putting other elements into a structure from the Materials Project or the Crystallography Open Database and relaxing it with the learned potential PET-OMat"}, "values": {"band_gap_eV": 0.0}, "ground_state": {"method": "r²SCAN", "program": "dft", "energy_above_hull_meV_per_atom": 79, "band_gap_eV": 0.0, "magnetic_order": "none"}, "run_times": {"this_property": ["HSE06 single point with band energies (5 atoms, 243 k-points, bands at 8 k-points): 10 s on 16 vCPUs (AMD EPYC)."]}}